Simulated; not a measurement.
{"formula": "CsVO3", "space_group": "Pbcm", "property": "relaxed structure and ground state", "method": {"name": "r²SCAN+D3", "program": "dft", "in_general": "The crystal is relaxed with density functional theory in a plane-wave PAW code, using r²SCAN+D3, with spin. That is r²SCAN, a meta-GGA functional, with the D3(BJ) correction for dispersion forces. DFT starts from a learned potential's guess (PET-MAD or PET-OMat) where that lies near the starting structure, and from the starting structure too where the guess goes far. A few collinear magnetic orders are tried wherever a moment survives, and the relaxation keeps the starting symmetry unless such an order lowers it. All this is at 0 K, for perfectly ordered crystals, without zero-point energy, spin–orbit coupling or a Hubbard U. D3 adds an attraction between pairs of atoms, whose strength goes by their elements and their numbers of neighbours. It is used with Becke–Johnson damping and without its three-body term. D4 has one, but its pair terms differ too, since they depend on charges and have other fitted numbers. In the binding between layers, chains or molecules, that difference outweighed the triples in about half of 38 crystals that we compared. For some elements the pairs' strength can change abruptly with the number of neighbours, which put steps of up to 75 meV per atom in the energies of their measured crystals as we scaled the cells. Such steps turned up with Cr, Mn, Fe, Co, Ni, Ge, Mo, Tc, Ru, Pd, In, Sn, W, Re, Tl and Pb, though seldom with some of them."}, "structure": {"cell": {"a": 5.384, "b": 12.188, "c": 5.769}, "sites": [["Cs", "4d", 0.0807, 0.0973, 0.25], ["V", "4d", 0.4506, 0.8284, 0.25], ["O", "4c", 0.4547, 0.25, 0], ["O", "4d", 0.1481, 0.8458, 0.25], ["O", "4d", 0.4114, 0.4477, 0.25]], "relaxed_in": "r²SCAN+D3", "starting_structure": "a measured one from the Crystallography Open Database", "before_relaxation": {"space_group": "Pbcm", "cell": {"a": 5.393, "b": 12.249, "c": 5.786}, "sites": [["Cs", "4d", 0.0817, 0.099, 0.25], ["V", "4d", 0.4511, 0.8277, 0.25], ["O", "4c", 0.4545, 0.25, 0], ["O", "4d", 0.1512, 0.8459, 0.25], ["O", "4d", 0.4099, 0.4467, 0.25]]}}, "values": {"volume_Å3_per_atom": 18.93, "density_g_per_cm3": 4.07, "formation_energy_eV_per_atom": -2.556, "band_gap_eV": 3.49, "least_direct_gap_eV": 3.51, "magnetic_order": "none"}, "measured": ["Measured at an unlisted temperature: a = 5.393 Å, b = 12.249 Å and c = 5.786 Å (Hawthorne and Calvo, Journal of Solid State Chemistry 22, 157, 1977; COD 1527493). The relaxed volume is 1.0% smaller. In the measured cell, the relaxed fractional coordinates put every atom within 0.03 Å of its measured place."], "notes_on_the_results": {"notes": ["Relaxed CsVO₃: space group Pbcm, 20 atoms in the primitive cell, 18.93 Å³ per atom, 4.07 g/cm³", "Neighbours: Cs has 10 O at 3.09 to 3.43 Å [2 more O at 4.11 Å]. V has 4 O (1 at 1.63, 1 at 1.64 and 2 at 1.80 Å) [VO₄ tetrahedron, uneven bonds]. O1 has 2 V at 1.80 Å (147° apart) and 2 Cs at 3.10 Å. O2 has 1 V at 1.64 Å and 4 Cs (1 at 3.09, 2 at 3.21 and 1 at 3.27 Å). O3 has 1 V at 1.63 Å and 4 Cs (1 at 3.22, 1 at 3.29 and 2 at 3.43 Å). The shortest V–V distance is 3.46 Å, Cs–V 3.78 Å and Cs–Cs 3.83 Å.", "Formation energy: −2.556 eV per atom, from bcc Cs (space group Im-3m), bcc V (space group Im-3m) and O₂ molecules.", "Magnetism: no moments survive from a start with parallel spins.", "Band gap (r²SCAN+D3): 3.49 eV, indirect, from a point near k = (0.5, 0, 0.33) to the zone-boundary point k = (0.5, 0, 0). The least direct gap is 3.51 eV, at the zone-boundary point k = (0.5, 0, 0). Here k is in the reciprocal axes of the conventional cell."]}, "run_times": {"this_calculation": ["r²SCAN+D3 single point, 2 runs (20 atoms): 14 s (100 k-points) and 20 s (24 k-points, spin-polarised) on 4 vCPUs (AMD EPYC).", "r²SCAN+D3 relaxation (20 atoms, 24 k-points, 8 steps): 13 s on 16 vCPUs (Intel Xeon).", "r²SCAN+D3 single point with band energies (20 atoms, 24 k-points, bands at 58 k-points): 13 s on 16 vCPUs (Intel Xeon).", "r²SCAN+D3 single point with band energies (20 atoms, 24 k-points, bands at 23 k-points): 15 s on 4 vCPUs (AMD EPYC).", "s-dftd3, D3 dispersion energies at several volumes (20 atoms): 2 s on 4 vCPUs (AMD EPYC).", "Together these used 10 vCPU-minutes."]}}